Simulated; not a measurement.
{"series": "Pb adatoms on faces of Pt", "what_changes": "the face", "about": "These values are gathered from the members' own records, and the series may have further members that aren't given here. A pair of members is compared in the methods that have both. The methods disagree on it if two put it in opposite orders, each by more than any stated margin, and it's otherwise too close to tell if one is within that margin. Signs are counted likewise. A percentage is null where the mean size is within the margin. Agreement between methods doesn't show that they're right.", "quantities": [{"quantity": "barrier for hopping, in the easiest direction, in eV", "methods_and_checks": ["Plane-wave PAW in the DFT code. Sites and paths were searched on a learned potential that was corrected to each member's first method, and were converged in every semilocal one, while any hybrid's values are single points. A barrier for hopping is the highest saddle on the lowest route that was found from the adatom's lowest site to a copy of it, less that site's energy. On flat faces, mostly of metals, r²SCAN+rVV10's barriers have a median error of 26% against 87 measurements, which misses our mark of 20%."], "members": [{"member": "Pt(100)", "r²SCAN+rVV10": 0.635, "PBEsol": 0.653, "RPBE": 0.532}, {"member": "Pt(111)", "note": "Its own record lists a doubt.", "r²SCAN+rVV10": 0.14, "PBEsol": 0.133, "RPBE": 0.118}], "agreement": {"margin": 0.02, "all methods": {"on_each_member's_sign": {"agree": 2, "disagree": 0}, "on_each_pair's_order": {"agree": 1, "disagree": 0}}, "PBEsol against r²SCAN+rVV10": {"on_each_member's_sign": {"agree": 2, "disagree": 0}, "on_each_pair's_order": {"agree": 1, "disagree": 0}, "mean_difference": 0.0055, "mean_absolute_difference_as_percent_of_the_mean_size": 3.2, "mean_absolute_difference_in_changes_between_members_as_percent_of_their_mean_size": 5.1}, "RPBE against r²SCAN+rVV10": {"on_each_member's_sign": {"agree": 2, "disagree": 0}, "on_each_pair's_order": {"agree": 1, "disagree": 0}, "mean_difference": -0.0625, "mean_absolute_difference_as_percent_of_the_mean_size": 16.1, "mean_absolute_difference_in_changes_between_members_as_percent_of_their_mean_size": 16.4}}}, {"quantity": "adsorption energy, in eV", "methods_and_checks": ["Plane-wave PAW in the DFT code. Sites and paths were searched on a learned potential that was corrected to each member's first method, and were converged in every semilocal one, while any hybrid's values are single points. An adsorption energy is from the clean slab and the free atom, and is negative where the atom binds. Against 26 measured adsorption energies of metal atoms, nearly all on metals, r²SCAN+rVV10's median error is 26% (0.53 eV; always guessing the measured median gives 15%), and it binds too strongly in 21. That misses our mark of 10%."], "members": [{"member": "Pt(100)", "r²SCAN+rVV10": -5.651, "PBEsol": -5.686, "RPBE": -4.661}, {"member": "Pt(111)", "note": "Its own record lists a doubt.", "r²SCAN+rVV10": -5.069, "PBEsol": -5.063, "RPBE": -4.196}], "agreement": {"margin": 0.02, "all methods": {"on_each_member's_sign": {"agree": 2, "disagree": 0}, "on_each_pair's_order": {"agree": 1, "disagree": 0}}, "PBEsol against r²SCAN+rVV10": {"on_each_member's_sign": {"agree": 2, "disagree": 0}, "on_each_pair's_order": {"agree": 1, "disagree": 0}, "mean_difference": -0.0145, "mean_absolute_difference_as_percent_of_the_mean_size": 0.4, "mean_absolute_difference_in_changes_between_members_as_percent_of_their_mean_size": 7.0}, "RPBE against r²SCAN+rVV10": {"on_each_member's_sign": {"agree": 2, "disagree": 0}, "on_each_pair's_order": {"agree": 1, "disagree": 0}, "mean_difference": 0.932, "mean_absolute_difference_as_percent_of_the_mean_size": 17.4, "mean_absolute_difference_in_changes_between_members_as_percent_of_their_mean_size": 20.1}}}]}